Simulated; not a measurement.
{"series": "SiH3CH3* → CH3* + SiH3* on CoSi(100)", "what_changes": "the layer that covers the face", "about": "These values are gathered from the members' own records, and the series may have further members that aren't given here. A pair of members is compared in the methods that have both. The methods disagree on it if two put it in opposite orders, each by more than any stated margin, and it's otherwise too close to tell if one is within that margin. Signs are counted likewise. A percentage is null where the mean size is within the margin. Agreement between methods doesn't show that they're right.", "quantities": [{"quantity": "the top above the free molecule, in eV", "methods_and_checks": ["Plane-wave PAW DFT. rev-vdW-DF2 made the structures and vibrations, from starts that learned potentials proposed, and r²SCAN+rVV10, optB88-vdW and RPBE are single points on those structures. optB88-vdW is close kin to rev-vdW-DF2, so their agreement shows little. RPBE has no dispersion, so it binds large fragments too weakly, to the slab and to each other. A star marks what is adsorbed. Energies are electronic, with no zero-point energy unless they say so. PET-MAD ran with D3 dispersion. A covered cell keeps its whole layer, and no barrier to getting through that is counted. Against 15 barriers of small molecules on Ru, Rh, Ir and NiAl, derived from measurements (three are those of functionals that match molecular beams, one of them RPBE), the mean absolute error was 0.41 eV (46% of the mean size) in rev-vdW-DF2, 0.50 (55%) in r²SCAN+rVV10, 0.35 (39%) in optB88-vdW and 0.16 (18%) in RPBE. On average rev-vdW-DF2 put the 7 from the gas 0.56 eV (77%) too low, the 5 splittings on the surface 0.29 eV (31%) too low and the 3 recombinations 0.28 eV (22%) too high. In rev-vdW-DF2, 29 differences between them of over 0.2 eV (0.87 on average) were 58% off, and 86% had the right sign. So rev-vdW-DF2 missed our pass mark (0.2 eV and 25%, with differences under 50% off and 85% right in sign). RPBE met it. Trends between faces are barely tested. No measured case had a halogen, a precursor or a large ligand, or was on Mo or a silicide. That check is of clean faces. Among spectators only two values were checked, water's binding among O on Ru and CO's barrier to burning among O on Rh (with 0.44 of a layer, against the measured 0.5), and the mean absolute error was 0.18 eV (20% of the mean size) in rev-vdW-DF2, 0.33 (37%) in r²SCAN+rVV10, 0.18 (21%) in optB88-vdW and 0.27 (30%) in RPBE. These are too few for a pass."], "members": [{"member": "none", "note": "The C–Si distance is already 2.66 Å in the minimum before this saddle, which is past what counts as a bond.", "r²SCAN+rVV10": -0.47, "optB88-vdW": -0.26, "RPBE": 0.55}, {"member": "iPr-dad*, 1 in the cell, or 0.6 a nm² (iPr-dad is 1,4-diisopropyl-1,4-diazabutadiene, C8H16N2)", "note": "Its own record lists doubts.", "rev-vdW-DF2": -0.03, "r²SCAN+rVV10": -0.03, "optB88-vdW": -0.08, "RPBE": 0.78}, {"member": "iPr-amd*, 2 in the cell, or 1.3 a nm² (iPr-amd is N,N'-diisopropylacetamidinate, C8H17N2)", "note": "The C–Si distance is already 2.56 Å in the minimum before this saddle, which is past what counts as a bond. Its own record lists doubts.", "rev-vdW-DF2": -0.12, "optB88-vdW": 0.0, "RPBE": 1.19}, {"member": "(Cp)*, 3 in the cell, or 1.9 a nm² (Cp is cyclopentadienyl, C5H5)", "note": "Its own record lists doubts.", "rev-vdW-DF2": -0.16, "r²SCAN+rVV10": -0.29, "optB88-vdW": -0.07, "RPBE": 0.84}, {"member": "(EtCp)*, 3 in the cell, or 1.9 a nm² (EtCp is ethylcyclopentadienyl, C7H9)", "note": "The C–Si distance is already 2.57 Å in the minimum before this saddle, which is past what counts as a bond. Its own record lists doubts.", "rev-vdW-DF2": -0.22, "optB88-vdW": -0.15, "RPBE": 0.73}, {"member": "acac*, 4 in the cell, or 2.6 a nm² (acac is acetylacetonate, C5H7O2)", "note": "On the lowest proposed path DFT found no saddle, and its products relaxed straight back to the reactants. The path may rise further, so the barrier is a lower bound for it. Its own record lists doubts.", "rev-vdW-DF2": 0.81, "r²SCAN+rVV10": 0.61, "optB88-vdW": 0.83, "RPBE": 1.64}, {"member": "Me-amd*, 5 in the cell, or 3.2 a nm² (Me-amd is N,N'-dimethylacetamidinate, C4H9N2)", "note": "Its own record lists doubts. ", "rev-vdW-DF2": 0.78, "r²SCAN+rVV10": 0.6, "optB88-vdW": 0.87, "RPBE": 2.45}, {"member": "CH2CHCH2*, 4 in the cell, or 3.4 a nm²", "note": "Its own record lists doubts. ", "rev-vdW-DF2": 0.41, "r²SCAN+rVV10": 0.21, "optB88-vdW": 0.54, "RPBE": 2.02}, {"member": "CO*, 4 in the cell, or 3.4 a nm²", "note": "Its own record lists doubts.", "r²SCAN+rVV10": -0.48, "optB88-vdW": -0.25, "RPBE": 0.59}, {"member": "PF3*, 5 in the cell, or 4.3 a nm²", "note": "Its own record lists doubts.", "rev-vdW-DF2": 0.25, "r²SCAN+rVV10": 0.0, "RPBE": 1.72}, {"member": "CH3*, 8 in the cell, or 6.8 a nm²", "note": "Its own record lists doubts. ", "rev-vdW-DF2": 0.94, "r²SCAN+rVV10": 0.93, "optB88-vdW": 0.96, "RPBE": 2.34}, {"member": "Cl*, 10 in the cell, or 8.5 a nm²", "note": "Its own record lists doubts. ", "rev-vdW-DF2": 2.47, "r²SCAN+rVV10": 2.38, "optB88-vdW": 2.91, "RPBE": 4.12}, {"member": "Si*, 16 in the cell, or 13.7 a nm²", "note": "Its own record lists doubts.", "rev-vdW-DF2": 1.37, "r²SCAN+rVV10": 1.41, "optB88-vdW": 1.44, "RPBE": 2.2}]}]}